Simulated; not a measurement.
{"formula": "WCr2Al", "space_group": "Imm2", "property": "electric field gradients and quadrupole couplings", "method": {"name": "r²SCAN", "program": "dft", "known_error": "In our tests on 74 crystals, none a known magnet or with a U, 83 quadrupole couplings lay typically 10% from the measured ones, but small ones can be far off, and in four salts with nearly degenerate d orbitals Fe's Mössbauer splittings were mostly 1.6 to 3 times too large."}, "notes": ["The gradients are for atoms at rest. Vzz is the tensor's principal value of largest size. A coupling is the size of eQVzz/h, for the isotope's tabulated quadrupole moment Q (Stone, IAEA, INDC(NDS)-0833, 2021). A site's number counts its element's sites in the structure's order.", "Spin–orbit coupling is left out, which can move the gradients at and beside W. In our tests it moved some heavy elements' by next to nothing, and Bi's in Bi₂Se₃ by over half.", "We haven't compared a gradient at W with measurement, so the known error doesn't cover it.", "The gradients are those of the magnetic state, whose order, uneven filling of the orbitals or slight distortion can give a site a gradient or an asymmetry that the structure's symmetry forbids. Where it makes a site's atoms differ, the largest is given. An NQR line leaves out the hyperfine field of that order, which would split it.", "The remaining notes are on the crystal's structure and ground state.", "r²SCAN puts the magnetic metals Cr, Fe and Co too low in energy beside many of their compounds, so one that has been made can seem unstable, most of all where that element is among its competing phases.", "The magnetic orders were compared without spin–orbit coupling, which is strong on W, and can change which is lowest.", "r²SCAN can give a metal moments that are too large, or that the real one lacks, and can choose the wrong order."], "caution": "Some of these results are doubtful; see the notes after them.", "values": {"sites": {"W": {"Vzz_1e21_V_per_m2": -9.56, "asymmetry": 0.85}, "Cr1": {"Vzz_1e21_V_per_m2": 2.93, "asymmetry": 0.96, "isotope": "53Cr", "quadrupole_coupling_size_MHz": 10.6, "highest_NQR_line_MHz": 6.08}, "Cr2": {"Vzz_1e21_V_per_m2": -3.4, "asymmetry": 0.17, "isotope": "53Cr", "quadrupole_coupling_size_MHz": 12.3, "highest_NQR_line_MHz": 6.2}, "Al": {"Vzz_1e21_V_per_m2": 0.93, "asymmetry": 0.28, "Vzz_axis": "along a", "isotope": "27Al", "quadrupole_coupling_size_MHz": 3.3, "highest_NQR_line_MHz": 0.974}}}, "structure": {"cell": {"a": 3.085, "b": 4.219, "c": 8.476}, "sites": [["W", "2a", 0, 0, 0], ["Cr", "2a", 0, 0, 0.4823], ["Cr", "2b", 0, 0.5, 0.7399], ["Al", "2b", 0, 0.5, 0.2364]], "relaxed_in": "r²SCAN", "starting_structure": "a calculated one from the Alexandria database"}, "ground_state": {"method": "r²SCAN", "program": "dft", "energy_above_hull_meV_per_atom": 110, "magnetic_order": "antiferromagnetic"}, "notes_on_the_results": {"notes": ["By Löwdin's projections, Al's p orbital along the axis of Vzz holds 0.77 electrons, and the two across it 0.89 each on average. These counts move charge from anions to cations, so they compare only between sites with like neighbours, and to about 0.03 electron. In our tests an imbalance of under 0.2 electron followed the gradient poorly.", "At W, Cr1 and Cr2, a coarser mesh of k-points may change the gradient by up to a quarter, or by 0.04 × 10²¹ V/m² where it is small.", "Where the asymmetry is near 1, Vzz's sign and axis say little.", "The remaining notes are on the crystal's structure and ground state.", "Another structure of this formula, one built by analogy with a form of Mn₂WAl, in space group Fm-3m, lies 48 meV per atom below the crystal."]}, "run_times": {"this_property": ["r²SCAN single point with electric field gradients, 2 runs (8 atoms, spin-polarised): 67 s (1,650 k-points) and 2.9 min (3,458 k-points) on 16 vCPUs (Intel Xeon).", "r²SCAN single point (8 atoms, 800 k-points, spin-polarised): 40 s on 16 vCPUs (Intel Xeon).", "Together these used 75 vCPU-minutes."]}}